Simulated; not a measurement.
{"formula": "NaTl3W2O8", "space_group": "P-3m1", "property": "Bader charges", "method": {"name": "r²SCAN, with Bader's analysis of the density", "program": "our DFT code", "known_error": "In our tests on over 100 crystals, our DFT code's and VASP's mean charges of an element differed by 0.01 e in the median, and by about 0.3 e at most, in perchlorates, where our DFT code's match a calculation with all the electrons."}, "notes": ["Sites are numbered by element in the order of the structure's list, and are given only where an element's atoms differ by 0.05 e or more.", "A Bader charge is not an oxidation state: in a salt it's usually smaller, and in an alloy it also counts how the atoms share the space.", "Our own script averages the atoms' charges, and gives any maximum of the density on a bond between two like atoms of a non-metal or metalloid to those atoms.", "The values leave out spin–orbit coupling.", "The remaining notes are on the crystal's structure and ground state.", "In a wide-gap oxide of Ti, V, Nb, Ta, Mo or W, the gap in r²SCAN is typically 0 to 15% below the measured edge of absorption, by our tests.", "With spin–orbit coupling a gap in r²SCAN is usually too narrow, so it needn't be nearer the real one than the gap without."], "values": {"mean_charges_e": {"Na": 0.9, "Tl": 0.81, "W": 2.88, "O": -1.14}, "charges_of_unlike_sites_e": {"Tl1": 0.85, "Tl2": 0.79}, "mean_basin_volumes_Å3": {"Na": 8.7, "Tl": 28.0, "W": 11.3, "O": 17.0}}, "structure": {"cell": {"a": 6.105, "c": 7.78}, "sites": [["Na", "1a", 0, 0, 0], ["Tl", "1b", 0, 0, 0.5], ["Tl", "2d", "1/3", "2/3", 0.1656], ["W", "2d", "1/3", "2/3", 0.7135], ["O", "2d", "1/3", "2/3", 0.4849], ["O", "6i", 0.1749, 0.8251, 0.7922]], "relaxed_in": "r²SCAN", "starting_structure": "a calculated one from the Alexandria database"}, "ground_state": {"method": "r²SCAN", "program": "our DFT code", "energy_above_hull_meV_per_atom": 1, "magnetic_order": "none"}, "run_times": {"this_property": ["Our DFT code, r²SCAN single point with Bader charges (14 atoms, 144 k-points): 20 s on 4 vCPUs (Intel Xeon)."]}}